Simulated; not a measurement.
{"formula": "CrRu3P2", "space_group": "Pmc2_1", "property": "orbital make-up of the electronic states", "method": {"name": "r²SCAN, with Löwdin's projections of the states", "program": "our DFT code", "known_error": "In our tests on 61 crystals, our DFT code and VASP agreed within 0.05 eV on a centre and 1 point on a share nine times in ten, but another choice of orbitals often changes a share by 10 to 60% of itself, and typically moves a centre by 0.1 eV, or by 0.3 for an early metal's d and 0.7 for a metal's p."}, "notes": ["Our DFT code projects the states on free atoms' orbitals, made orthogonal by Löwdin's method, and our own script averages over energy, so counts and shares are approximate.", "A shell's centre is the mean energy of the middle 80% of its filled states, over all its element's atoms, and its marks are the means around their 10% and 90% points. Its count includes its share of the bonds, so a formally empty shell has one too.", "Energies are from the Fermi level, and states are counted down to −12 eV, or −17 for Cr 3d and P 3p. A shell may have gaps between its marks, so its centre is a mean and needn't be a level. Weight in a distant band can pull a mark far out, and the centre too.", "Densities of states are of both spins, and are converged to about 5%, except beside narrow peaks and in dips. Those at the Fermi level are averaged over about 0.1 eV, so beside a steep edge they take in its tail.", "The rest of the states lies in shells that aren't named, such as most elements' outer s, or in no orbital, as between the atoms. Most metals' empty p shells aren't projected on, so their neighbours' counts and shares take in part of that weight.", "The remaining notes are on the crystal's structure and ground state.", "r²SCAN puts the magnetic metals Cr, Fe and Co too low in energy beside many of their compounds, so one that has been made can seem unstable, most of all where that element is among its competing phases.", "r²SCAN can give a metal moments that are too large, or that the real one lacks, and can choose the wrong order."], "values": {"filled_shells": {"Cr 3d": {"electrons_per_atom": 5.0, "centre_eV": -2.25, "lower_mark_eV": -5.3, "upper_mark_eV": -0.7}, "Ru 4d": {"electrons_per_atom": 7.3, "centre_eV": -3.07, "lower_mark_eV": -6.2, "upper_mark_eV": -0.9}, "P 3p": {"electrons_per_atom": 3.4, "centre_eV": -5.66, "lower_mark_eV": -7.3, "upper_mark_eV": -2.4}}, "states_at_the_fermi_level_per_eV_per_atom": 0.57, "mean_states_per_eV_per_atom_in_ranges_from_the_fermi_level": {"−1.5 to 0 eV": 0.82, "−0.3 to 0 eV": 0.58, "0 to 0.3 eV": 0.6, "0 to 1.5 eV": 0.6}, "shares_at_the_fermi_level_percent": {"Ru 4d": 67, "Cr 3d": 23, "P 3p": 6, "the rest": 5}, "states_at_the_fermi_level_per_eV_per_atom_of_its_element": {"Cr 3d": 0.79, "Ru 4d": 0.77, "P 3p": 0.095}}, "structure": {"cell": {"a": 3.787, "b": 6.828, "c": 6.117}, "sites": [["Cr", "2a", 0, 0.0828, 0], ["Ru", "2a", 0, 0.3178, 0.3862], ["Ru", "2b", 0.5, 0.1855, 0.6808], ["Ru", "2b", 0.5, 0.4066, 0.0608], ["P", "2a", 0, 0.373, 0.7596], ["P", "2b", 0.5, 0.1338, 0.2955]], "relaxed_in": "r²SCAN", "starting_structure": "a calculated one from the Alexandria database"}, "ground_state": {"method": "r²SCAN", "program": "our DFT code", "energy_above_hull_meV_per_atom": 23, "magnetic_order": "antiferromagnetic"}, "notes_on_the_results": {"notes": ["Within 1.5 eV of the Fermi level the density of states, per eV and atom and averaged over about 0.1 eV, is highest (1.27) at −1.30 eV. Within 1.5 eV of the Fermi level it is lowest (0.25) at −0.35 eV."]}, "run_times": {"this_property": ["Our DFT code, r²SCAN single point with density of states (12 atoms, 270 k-points, 1,870-point k-mesh for the density of states, spin-polarised): 3.5 min on 16 vCPUs (AMD EPYC)."]}}